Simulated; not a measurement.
{"formula": "La2Ag3", "space_group": "Cmcm", "property": "electric field gradients and quadrupole couplings", "method": {"name": "r²SCAN", "program": "dft", "known_error": "In our tests on 74 crystals, none a known magnet or with a U, 83 quadrupole couplings lay typically 10% from the measured ones, but small ones can be far off, and in four salts with nearly degenerate d orbitals Fe's Mössbauer splittings were mostly 1.6 to 3 times too large."}, "notes": ["The gradients are for atoms at rest. Vzz is the tensor's principal value of largest size. A coupling is the size of eQVzz/h, for the isotope's tabulated quadrupole moment Q (Stone, IAEA, INDC(NDS)-0833, 2021). A site's number counts its element's sites in the structure's order.", "The gradients are those of the magnetic state, whose order, uneven filling of the orbitals or slight distortion can give a site a gradient or an asymmetry that the structure's symmetry forbids. Where it makes a site's atoms differ, the largest is given. An NQR line leaves out the hyperfine field of that order, which would split it."], "caution": "Some of these results are doubtful; see the notes after them.", "values": {"sites": {"La1": {"Vzz_1e21_V_per_m2": 5.1, "asymmetry": 0.19, "Vzz_axis": "along a", "isotope": "139La", "quadrupole_coupling_size_MHz": 25.4, "highest_NQR_line_MHz": 5.42}, "La2": {"Vzz_1e21_V_per_m2": 5.97, "asymmetry": 0.08, "Vzz_axis": "along a", "isotope": "139La", "quadrupole_coupling_size_MHz": 29.7, "highest_NQR_line_MHz": 6.37}, "Ag1": {"Vzz_1e21_V_per_m2": 11.3, "asymmetry": 0.03}, "Ag2": {"Vzz_1e21_V_per_m2": 10.3, "asymmetry": 0.06}, "Ag3": {"Vzz_1e21_V_per_m2": 10.8, "asymmetry": 0.28}}}, "structure": {"cell": {"a": 3.842, "b": 29.02, "c": 4.738}, "sites": [["La", "4c", 0, 0.0717, 0.25], ["La", "4c", 0, 0.7937, 0.25], ["Ag", "4c", 0, 0.3821, 0.25], ["Ag", "4c", 0, 0.4764, 0.25], ["Ag", "4c", 0, 0.6715, 0.25]], "relaxed_in": "r²SCAN", "starting_structure": "a calculated one from the Alexandria database"}, "ground_state": {"method": "r²SCAN", "program": "dft", "energy_above_hull_meV_per_atom": 17, "magnetic_order": "ferromagnetic", "kind_of_order_is_decided_in_this_method": false}, "notes_on_the_results": {"notes": ["At Ag1, Ag2 and Ag3, a coarser mesh of k-points may change the gradient by up to a quarter, or by 0.04 × 10²¹ V/m² where it is small.", "The remaining notes are on the crystal's structure and ground state.", "The magnetic order is undecided, since a rougher run with opposed spins, which are slight within the atomic spheres, ended near or below parallel spins and wasn't followed up. DFT often gives a metal weak moments that the real one lacks, so this one's may not be real."]}, "run_times": {"this_property": ["r²SCAN single point with electric field gradients, 2 runs (10 atoms, spin-polarised): 1.8 min (880 k-points) and 3.4 min (2,125 k-points) on 16 vCPUs (AMD EPYC)."]}}